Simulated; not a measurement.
{"formula": "Ca5Sn2As6", "space_group": "Pbam", "property": "point defect", "of": {"defect": "Sn on As's site", "site": ["As", "4g", 0.1259, 0.7982, 0]}, "method": {"name": "HSE06 supercell at one k-point, with the atoms held where r²SCAN+rVV10 left them after a search in PBEsol, and corrected for its size", "program": "VASP 6.6.1, with our DFT code for the band gap and the permittivities, and pydefect 0.10.1 for the correction"}, "notes": ["VASP then ran HSE06 on three of the defect's structures and on the perfect cell, with the atoms held. Those are the states that were stable in r²SCAN or might become so, and the hybrid hasn't tested any other charge. The valence-band top is the perfect cell's highest level, moved by r²SCAN's step from its k-point to the true top, and the gap of 0.8 eV is HSE06's by our DFT code. These values leave out spin–orbit coupling, which hardly changes the ground state's gap.", "Only the nearest neighbours are listed, so longer bonds may be left out."], "caution": "Some of these results are doubtful; see the notes after them.", "structure": {"cell": {"a": 11.806, "b": 13.577, "c": 4.124}, "sites": [["Ca", "2a", 0, 0, 0], ["Ca", "4g", 0.1234, 0.2396, 0], ["Ca", "4g", 0.128, 0.5656, 0], ["Sn", "4h", 0.2141, 0.8927, 0.5], ["As", "4g", 0.1259, 0.7982, 0], ["As", "4h", 0.0674, 0.3877, 0.5], ["As", "4h", 0.1693, 0.0808, 0.5]], "relaxed_in": "r²SCAN+rVV10", "starting_structure": "a calculated one from the Materials Project"}, "values": {"host_band_gap_eV": 0.8, "stable_charges": [0, -1], "transition_levels": [{"charges": "0/-1", "above_valence_band_eV": null, "below_conduction_band_eV": null}]}, "ground_state": {"method": "r²SCAN+rVV10", "program": "our DFT code", "energy_above_hull_meV_per_atom": 0, "magnetic_order": "none"}, "notes_on_the_results": {"notes": ["Charges from +1 to −1 were calculated, in a supercell of 78 atoms whose images lie 11.8 Å apart. There, at one mean-value k-point, away from Γ, VASP relaxed eleven defect structures with PBEsol, and then, with r²SCAN+rVV10, the best at each charge that the defect held. A relaxation stops, often at its first step in the second functional, once it is predicted to gain under 4 meV more in the first or 8 meV in the second, and that gain is counted. One that runs out of steps may have up to 50 meV left. The size correction (after Kumagai and Oba) uses a static permittivity of 18 to 21 by axis. Of three sites it is on the one that is lowest at a charge of −1, by 0.49 and 0.61 eV in PBEsol. Its other charges were started only there, and on another site its levels may differ.", "A carrier is widely spread in the hybrid. In so small a cell its exchange with itself and the size correction then make its level too deep, so that isn't settled. In our tests such acceptors came out 0.15 to 0.35 eV deeper than measured.", "As the Fermi level rises through the gap, the defect's charge goes from 0 to −1. (0/−1) isn't settled, and came out 0.12 eV above the valence-band top and 0.68 eV below the conduction-band bottom. No positive state was found to be stable in the gap (though the crossing (+1/0) lies only 0.05 eV inside the valence band).", "Counting from the valence-band top, the study from r²SCAN+rVV10's energies, in the same gap, has (0/−1) shallow, about 0.013 eV from the valence-band top by a hydrogen-like model.", "At a charge of −1, it has 2 Sn at 2.79 Å and 4 Ca at 3.01 to 3.22 Å, where As had 2 Sn at 2.64 Å and 4 Ca at 2.99 to 3.16 Å. At a charge of 0, with one unpaired electron and 35% of the atoms' spin on one Sn and one As, it has 2 Sn at 2.80 Å and 4 Ca at 3.05 to 3.29 Å, where As had 2 Sn at 2.64 Å and 4 Ca at 2.99 to 3.16 Å.", "At a charge of 0 a carrier has a wide orbital, which in so small a cell gains up to 0.07 eV too much by exchange with itself, so it may be bound that much less.", "The remaining notes are on the crystal's structure and ground state.", "At its size, the gap in r²SCAN+rVV10 is typically 20 to 40% too narrow, by our tests, and can be under half the real one."], "on_the_method": {"known_error": "This sort of defect wasn't checked systematically, but donors' levels deeper than 0.1 eV were 0.3 eV from measured ones on average, and anion vacancies' 0.5 eV."}}, "run_times": {"this_property": ["Our DFT code, r²SCAN single point (26 atoms, 20 k-points): 49 s on 4 vCPUs (AMD EPYC).", "Our DFT code, r²SCAN single point (26 atoms, 72 k-points): 22 s on 16 vCPUs (AMD EPYC).", "Our DFT code, r²SCAN single point with band energies, 2 runs (26 atoms, 40 k-points): 20 s (bands at 21 k-points) and 45 s (bands at 75 k-points) on 16 vCPUs (AMD EPYC).", "Our DFT code, HSE06 single point with band energies (26 atoms, 24 k-points, bands at 7 k-points): 7.2 min on 32 vCPUs (AMD EPYC).", "Our DFT code, r²SCAN single point with band energies (26 atoms, 32 k-points, bands at 4 k-points): 47 s on 4 vCPUs (AMD EPYC).", "Our DFT code, r²SCAN DFPT Γ-point phonons, permittivity and Born charges with their ground state (26 atoms, 72 k-points, further k-points of its own for the field's response): 9.7 min on 16 vCPUs (AMD EPYC).", "pydefect, finite-size charge corrections, 12 runs: 2 to 4 s each on 4 vCPUs, summing to 29 s.", "Its runs, timed or not, include those on the perfect crystal, and the semilocal search for the defect's structures."]}}